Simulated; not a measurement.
{"material": "YRh₅ on ZnSe(110)", "family": "metallic compounds on III–V and II–VI semiconductors", "design": {"semiconductor": "ZnSe", "face": "(110)", "contact": "YRh5"}, "name": "YRh₅ on ZnSe(110)", "semiconductor": "ZnSe", "semiconductor_face": "(110)", "contact": "YRh5", "contact_structure": "relaxed from COD 1523668", "contact_space_group": "P6/mmm", "spin": "none, so any magnetic order is left out", "terminating_element": null, "segregated_element": null, "method": "Periodic cells of alternating semiconductor and contact, each with two interfaces and its own orientation of the contact, which takes the strain. The learned potential PET-MAD chose each cell's endings and arrangement. Our DFT code then relaxed all but the semiconductor's middle in r²SCAN (PAW, 480 eV). A barrier joins r²SCAN's Fermi level to the bulk's HSE06 band edges through the electrostatic potential in that middle, with spin–orbit coupling in the valence edge. It and the interface energy are means of the cell's two interfaces. The interface energy is against the bulk semiconductor and the strained contact, whose strain energy is the learned potential's, at the chemical potentials given, which are in the middle of any range that is left free, and against the pure element for any added atoms. That with no reservoir has each cell at the potentials that favour it least, of those that the two crystals allow. A relaxation has settled once its forces are under 0.12 eV/Å and the next step promises under 0.03 eV, or once they are under 0.35 eV/Å and two steps have gained under 0.03 eV.", "check_against_measurements": {"summary": "This method failed its comparison with measurements on such contacts. Against 47 published barriers of cleanly laid contacts on III–V crystals, nearly all pure metals and two on an antimony-covered face, it was 0.30 eV off (root mean square), and 0.19 eV too low on average. The difference between two contacts on one crystal was 0.22 eV off, which is worse than the 0.17 eV of predicting none, though the difference between two semiconductors under one metal did beat that. These compounds, the ordered alloys and interface energies are unchecked. So these values are this method's, and aren't known to be a real contact's.", "properties": {}}, "notes": ["every interface is clean and at 0 K; the search lets the outer 3 to 4 Å of each crystal mix, which for a reactive metal can take up most or all of the contact, as that may be only 11 Å thick", "the search is short and can miss the lowest arrangement, and the barriers have no image lowering or band bending", "the k-mesh is shifted to leave out the zone's centre, so states at a band's very edge aren't sampled; a negative barrier means that the Fermi level lies in the band, and its size is rough", "VASP supplied the band edges' small steps from the k-mesh to the true extrema, and the spin–orbit shift", "the comparison with measurements above has no II–VI crystal; in a separate one, electron barriers on ZnS, ZnTe and CdTe were nearly 0.4 eV too low"], "caution": "Some of these results are doubtful; see the notes after them.", "electron_barrier_eV": 0.77, "hole_barrier_eV": 1.52, "hse06_band_gap_eV": 2.29, "interface_energy_J_per_m2": -0.16, "interface_energy_with_no_reservoir_J_per_m2": 0.46, "values_are": "means over the cells", "cells_without_a_result": 0, "barrier_standard_error_eV": 0.23, "barrier_standard_error_is": "from the difference between a cell's two interfaces", "chemical_potentials_against_the_elements_eV": {"Zn": -0.85, "Se": -0.85, "Y": -0.98, "Rh": -0.2}, "cells": [{"contact_face": "(10-10)", "contact_strains_percent": [3.4, -1.2], "area_angstrom2": 90.8, "formula": "Rh63Se60Y18Zn58", "electron_barrier_eV": 0.77, "hole_barrier_eV": 1.52, "interface_energy_J_per_m2": -0.16, "rough_electron_barriers_at_the_semiconductors_upper_and_lower_faces_from_the_field_in_its_middle_eV": [1.0, 0.54], "k_mesh": [4, 2, 1], "largest_force_eV_per_angstrom": 0.054, "relaxation_settled": true, "thickest_mixed_layer_angstrom": 3.7, "contact_atoms": 81, "contact_atoms_over_3.6_angstrom_from_the_semiconductors": 55, "structure_from_the_learned_potential": {"lattice_angstrom": [[4.007, 5.667, 0.0], [-12.022, 5.667, 0.0], [4.421, -1.733, 45.343]], "species": ["Rh", "Rh", "Rh", "Rh", "Rh", "Rh", "Rh", "Rh", "Rh", "Rh", "Rh", "Rh", "Rh", "Rh", "Rh", "Rh", "Y", "Y", "Y", "Y", "Zn", "Rh", "Rh", "Rh", "Zn", "Zn", "Se", "Se", "Zn", "Se", "Se", "Zn", "Y", "Zn", "Se", "Se", "Se", "Zn", "Zn", "Se", "Se", "Se", "Se", "Se", "Zn", "Zn", "Zn", "Zn", "Zn", "Zn", "Zn", "Zn", "Se", "Se", "Se", "Se", "Se", "Se", "Se", "Se", "Zn", "Zn", "Zn", "Zn", "Se", "Se", "Se", "Se", "Zn", "Zn", "Zn", "Zn", "Se", "Se", "Se", "Se", "Zn", "Zn", "Zn", "Zn", "Se", "Se", "Se", "Se", "Zn", "Zn", "Zn", "Zn", "Se", "Se", "Se", "Se", "Zn", "Zn", "Zn", "Zn", "Se", "Se", "Se", "Se", "Zn", "Zn", "Zn", "Zn", "Se", "Se", "Se", "Se", "Zn", "Zn", "Zn", "Zn", "Se", "Se", "Se", "Se", "Zn", "Zn", "Zn", "Zn", "Zn", "Zn", "Zn", "Se", "Zn", "Se", "Se", "Se", "Se", "Se", "Zn", "Zn", "Se", "Zn", "Se", "Y", "Zn", "Se", "Zn", "Se", "Se", "Se", "Zn", "Rh", "Rh", "Rh", "Rh", "Y", "Y", "Y", "Y", "Rh", "Rh", "Rh", "Rh", "Rh", "Rh", "Rh", "Rh", "Rh", "Rh", "Rh", "Rh", "Rh", "Rh", "Rh", "Rh", "Y", "Y", "Y", "Y", "Rh", "Rh", "Rh", "Rh", "Rh", "Rh", "Rh", "Rh", "Rh", "Rh", "Rh", "Rh", "Rh", "Rh", "Rh", "Rh", "Rh", "Rh", "Rh", "Rh", "Y", "Y", "Y", "Y", "Rh", "Rh", "Rh", "Rh"], "cartesian_positions_angstrom": [[1.508, 3.675, -19.157], [-9.801, 5.055, -19.084], [-4.507, 6.575, -19.108], [-3.802, 2.219, -19.14], [-0.385, 5.351, -18.461], [-5.421, 4.133, -18.196], [-6.384, 8.132, -18.062], [-3.945, 9.069, -18.212], [-2.88, 4.682, -18.293], [0.595, 1.225, -18.217], [-8.898, 7.479, -18.12], [2.089, 6.221, -18.214], [-2.126, 7.246, -17.908], [-7.187, 5.75, -17.007], [-8.152, 10.052, -17.668], [-1.144, 3.006, -17.441], [1.406, 3.768, -16.39], [-9.809, 4.996, -16.278], [-4.498, 6.435, -16.326], [-3.652, 2.05, -16.354], [-6.626, 3.524, -16.022], [-1.511, 5.342, -16.102], [-7.812, 8.094, -15.84], [-0.588, 0.816, -15.957], [-1.217, 3.212, -14.937], [-8.244, 10.213, -14.437], [-2.019, 7.268, -14.536], [-10.041, 7.351, -14.413], [-7.349, 5.62, -14.445], [-5.927, 7.658, -14.076], [-2.137, 1.214, -13.886], [-0.156, 5.37, -13.987], [-3.652, 7.204, -12.325], [-10.081, 8.329, -12.119], [-8.243, 9.982, -11.972], [-4.088, 4.417, -12.151], [-7.961, 4.449, -12.237], [-2.186, 2.964, -11.903], [-6.13, 8.97, -11.941], [-0.034, 4.162, -11.895], [-10.013, 7.038, -10.062], [-5.886, 7.191, -10.124], [-2.034, 7.052, -10.027], [-2.079, 1.445, -9.994], [-8.077, 11.398, -9.964], [-7.912, 5.73, -10.138], [-0.03, 5.653, -9.942], [-3.945, 5.432, -9.926], [-10.005, 8.471, -8.031], [-2.077, 8.467, -8.017], [-5.966, 8.53, -8.013], [-2.006, 2.824, -7.978], [-8.013, 9.907, -8.029], [-7.991, 4.322, -8.094], [0.003, 4.217, -7.987], [-4.051, 4.167, -7.933], [-6.011, 7.084, -6.011], [-2.004, 7.084, -6.011], [-10.018, 7.084, -6.011], [-2.004, 1.417, -6.011], [-8.014, 5.667, -6.011], [-4.007, 5.667, -6.011], [-8.014, 11.334, -6.011], [0.0, 5.667, -6.011], [-8.014, 4.25, -4.007], [-4.007, 4.25, -4.007], [-8.014, 9.918, -4.007], [0.0, 4.25, -4.007], [-6.011, 8.501, -4.007], [-2.004, 8.501, -4.007], [-10.018, 8.501, -4.007], [-2.004, 2.834, -4.007], [-6.011, 7.084, -2.004], [-2.004, 7.084, -2.004], [-10.018, 7.084, -2.004], [-2.004, 1.417, -2.004], [-8.014, 5.667, -2.004], [-4.007, 5.667, -2.004], [0.0, 0.0, -2.004], [0.0, 5.667, -2.004], [-8.014, 4.25, 0.0], [-4.007, 4.25, 0.0], [-8.014, 9.918, 0.0], [0.0, 4.25, 0.0], [-6.011, 8.501, 0.0], [-2.004, 8.501, 0.0], [-10.018, 8.501, 0.0], [-2.004, 2.834, 0.0], [-6.011, 7.084, 2.004], [-2.004, 7.084, 2.004], [-10.018, 7.084, 2.004], [-2.004, 1.417, 2.004], [-8.014, 5.667, 2.004], [-4.007, 5.667, 2.004], [-8.014, 11.334, 2.004], [0.0, 5.667, 2.004], [-8.014, 4.25, 4.007], [-4.007, 4.25, 4.007], [-8.014, 9.918, 4.007], [0.0, 4.25, 4.007], [-6.011, 8.501, 4.007], [-2.004, 8.501, 4.007], [2.004, 2.834, 4.007], [-2.004, 2.834, 4.007], [-6.011, 7.084, 6.011], [-2.004, 7.084, 6.011], [-10.018, 7.084, 6.011], [-2.004, 1.417, 6.011], [-8.014, 5.667, 6.011], [-4.007, 5.667, 6.011], [-8.014, 11.334, 6.011], [0.0, 5.667, 6.011], [-4.021, 4.157, 7.93], [-7.987, 9.943, 8.012], [0.01, 4.251, 8.02], [-8.034, 4.286, 8.053], [-2.07, 8.5, 7.987], [-1.976, 2.816, 8.021], [-9.981, 8.51, 8.027], [-6.0, 8.506, 8.032], [-4.075, 5.55, 9.873], [-7.946, 11.427, 9.99], [-0.043, 5.712, 9.985], [-2.103, 7.018, 9.934], [-8.002, 5.688, 10.084], [-2.01, 1.404, 10.034], [-9.97, 7.193, 10.098], [-5.949, 7.09, 10.116], [-7.78, 9.916, 11.816], [-4.053, 4.045, 11.917], [-2.231, 8.445, 11.862], [2.075, 3.216, 11.926], [-0.109, 4.34, 12.002], [-1.93, 2.724, 12.069], [-7.98, 4.451, 12.218], [-5.775, 6.013, 12.749], [-7.192, 10.76, 13.941], [-2.436, 7.003, 13.987], [0.024, 4.777, 14.461], [-9.978, 8.715, 14.448], [-2.141, 1.97, 14.434], [-6.359, 7.833, 14.643], [-5.354, 3.504, 14.727], [-0.455, 6.915, 15.738], [0.063, 2.525, 15.896], [-5.77, 5.667, 15.834], [-6.64, 9.785, 16.104], [-8.799, 6.635, 15.994], [2.463, 5.438, 16.22], [-2.738, 4.549, 15.848], [-3.851, 8.335, 16.223], [-5.063, 3.47, 17.28], [-0.298, 4.743, 17.356], [-11.09, 6.224, 17.6], [-6.429, 7.585, 17.615], [-1.973, 6.666, 17.928], [1.525, 3.057, 18.04], [-6.966, 5.031, 18.076], [-0.954, 2.222, 18.219], [-8.002, 9.512, 18.283], [0.559, 7.193, 18.064], [-4.484, 5.94, 18.112], [-5.464, 10.007, 18.386], [-8.732, 6.897, 18.793], [-2.707, 4.083, 18.635], [2.182, 5.499, 19.11], [-3.637, 8.302, 19.116], [-11.236, 6.204, 20.449], [-0.338, 4.648, 20.366], [-5.109, 3.517, 20.307], [-6.235, 7.607, 20.446], [-9.327, 8.885, 20.402], [-2.372, 2.104, 20.412], [-3.127, 6.04, 20.334], [-7.994, 4.962, 20.425], [2.201, 5.471, 21.672], [-2.767, 4.053, 22.188], [-3.619, 8.337, 21.701], [-8.758, 6.907, 22.091], [-5.513, 9.963, 22.445], [1.46, 3.084, 22.652], [0.485, 7.11, 22.651], [-4.58, 5.924, 22.495], [-8.04, 9.468, 22.594], [-1.002, 2.152, 22.633], [-2.073, 6.585, 22.697], [-7.055, 5.031, 22.811], [-11.056, 6.237, 23.354], [-0.46, 4.697, 23.369], [-5.103, 3.393, 23.299], [-6.416, 7.562, 23.376], [-8.719, 6.818, 24.984], [2.29, 5.403, 24.613], [-2.759, 4.064, 25.132], [-3.725, 8.246, 24.718], [-6.579, 9.767, 24.783], [0.185, 2.642, 24.856], [-0.789, 6.911, 24.882], [-5.561, 5.487, 24.858]]}, "structure_relaxed_in_r2scan": {"lattice_angstrom": [[4.007, 5.667, 0.0], [-12.022, 5.667, 0.0], [4.456, -1.705, 45.413]], "species": ["Rh", "Rh", "Rh", "Rh", "Rh", "Rh", "Rh", "Rh", "Rh", "Rh", "Rh", "Rh", "Rh", "Rh", "Rh", "Rh", "Y", "Y", "Y", "Y", "Zn", "Rh", "Rh", "Rh", "Zn", "Zn", "Se", "Se", "Zn", "Se", "Se", "Zn", "Y", "Zn", "Se", "Se", "Se", "Zn", "Zn", "Se", "Se", "Se", "Se", "Se", "Zn", "Zn", "Zn", "Zn", "Zn", "Zn", "Zn", "Zn", "Se", "Se", "Se", "Se", "Se", "Se", "Se", "Se", "Zn", "Zn", "Zn", "Zn", "Se", "Se", "Se", "Se", "Zn", "Zn", "Zn", "Zn", "Se", "Se", "Se", "Se", "Zn", "Zn", "Zn", "Zn", "Se", "Se", "Se", "Se", "Zn", "Zn", "Zn", "Zn", "Se", "Se", "Se", "Se", "Zn", "Zn", "Zn", "Zn", "Se", "Se", "Se", "Se", "Zn", "Zn", "Zn", "Zn", "Se", "Se", "Se", "Se", "Zn", "Zn", "Zn", "Zn", "Se", "Se", "Se", "Se", "Zn", "Zn", "Zn", "Zn", "Zn", "Zn", "Zn", "Se", "Zn", "Se", "Se", "Se", "Se", "Se", "Zn", "Zn", "Se", "Zn", "Se", "Y", "Zn", "Se", "Zn", "Se", "Se", "Se", "Zn", "Rh", "Rh", "Rh", "Rh", "Y", "Y", "Y", "Y", "Rh", "Rh", "Rh", "Rh", "Rh", "Rh", "Rh", "Rh", "Rh", "Rh", "Rh", "Rh", "Rh", "Rh", "Rh", "Rh", "Y", "Y", "Y", "Y", "Rh", "Rh", "Rh", "Rh", "Rh", "Rh", "Rh", "Rh", "Rh", "Rh", "Rh", "Rh", "Rh", "Rh", "Rh", "Rh", "Rh", "Rh", "Rh", "Rh", "Y", "Y", "Y", "Y", "Rh", "Rh", "Rh", "Rh"], "cartesian_positions_angstrom": [[1.528, 3.64, -19.225], [-9.837, 5.005, -19.108], [-4.517, 6.545, -19.124], [-3.852, 2.199, -19.183], [-0.405, 5.279, -18.483], [-5.466, 4.105, -18.277], [-6.387, 8.089, -18.13], [-3.958, 9.084, -18.278], [-2.899, 4.657, -18.337], [0.566, 1.209, -18.289], [-8.906, 7.425, -18.204], [2.083, 6.189, -18.414], [-2.16, 7.218, -17.933], [-7.222, 5.733, -17.01], [-8.166, 10.007, -17.845], [-1.181, 2.936, -17.463], [1.415, 3.708, -16.47], [-9.913, 5.071, -16.324], [-4.513, 6.389, -16.353], [-3.641, 1.897, -16.426], [-6.631, 3.482, -16.086], [-1.484, 5.292, -16.093], [-7.787, 8.145, -15.892], [-0.781, 0.64, -16.018], [-1.196, 3.121, -14.986], [-8.287, 10.168, -14.411], [-2.003, 7.254, -14.569], [-9.866, 7.415, -14.372], [-7.41, 5.672, -14.499], [-5.926, 7.622, -14.066], [-2.155, 1.203, -13.859], [-0.172, 5.302, -13.995], [-3.6, 7.232, -12.375], [-10.027, 8.344, -12.096], [-8.2, 10.008, -11.959], [-4.053, 4.442, -12.139], [-7.972, 4.451, -12.249], [-2.164, 2.962, -11.956], [-6.122, 8.93, -11.938], [-0.009, 4.148, -11.878], [-9.992, 7.046, -10.033], [-5.892, 7.179, -10.106], [-2.032, 7.059, -10.02], [-2.078, 1.462, -9.995], [-8.071, 11.433, -9.962], [-7.909, 5.709, -10.154], [-0.027, 5.661, -9.955], [-3.945, 5.441, -9.928], [-9.999, 8.486, -8.031], [-2.078, 8.467, -8.024], [-5.969, 8.528, -8.022], [-1.998, 2.828, -7.987], [-8.007, 9.921, -8.026], [-7.992, 4.317, -8.082], [0.007, 4.228, -7.982], [-4.045, 4.174, -7.934], [-6.011, 7.084, -6.011], [-2.004, 7.084, -6.011], [-10.018, 7.084, -6.011], [-2.004, 1.417, -6.011], [-8.014, 5.667, -6.011], [-4.007, 5.667, -6.011], [-8.014, 11.334, -6.011], [0.0, 5.667, -6.011], [-8.014, 4.25, -4.007], [-4.007, 4.25, -4.007], [-8.014, 9.918, -4.007], [0.0, 4.25, -4.007], [-6.011, 8.501, -4.007], [-2.004, 8.501, -4.007], [-10.018, 8.501, -4.007], [-2.004, 2.834, -4.007], [-6.011, 7.084, -2.004], [-2.004, 7.084, -2.004], [-10.018, 7.084, -2.004], [-2.004, 1.417, -2.004], [-8.014, 5.667, -2.004], [-4.007, 5.667, -2.004], [0.0, 0.0, -2.004], [0.0, 5.667, -2.004], [-8.014, 4.25, 0.0], [-4.007, 4.25, 0.0], [-8.014, 9.918, 0.0], [0.0, 4.25, 0.0], [-6.011, 8.501, 0.0], [-2.004, 8.501, 0.0], [-10.018, 8.501, 0.0], [-2.004, 2.834, 0.0], [-6.011, 7.084, 2.004], [-2.004, 7.084, 2.004], [-10.018, 7.084, 2.004], [-2.004, 1.417, 2.004], [-8.014, 5.667, 2.004], [-4.007, 5.667, 2.004], [-8.014, 11.334, 2.004], [0.0, 5.667, 2.004], [-8.014, 4.25, 4.007], [-4.007, 4.25, 4.007], [-8.014, 9.918, 4.007], [0.0, 4.25, 4.007], [-6.011, 8.501, 4.007], [-2.004, 8.501, 4.007], [2.004, 2.834, 4.007], [-2.004, 2.834, 4.007], [-6.011, 7.084, 6.011], [-2.004, 7.084, 6.011], [-10.018, 7.084, 6.011], [-2.004, 1.417, 6.011], [-8.014, 5.667, 6.011], [-4.007, 5.667, 6.011], [-8.014, 11.334, 6.011], [0.0, 5.667, 6.011], [-4.029, 4.16, 7.924], [-7.994, 9.937, 7.997], [0.002, 4.256, 8.02], [-8.041, 4.296, 8.053], [-2.083, 8.505, 7.994], [-1.98, 2.818, 8.03], [-9.991, 8.51, 8.036], [-6.005, 8.506, 8.041], [-4.092, 5.547, 9.872], [-7.955, 11.421, 9.977], [-0.056, 5.723, 9.992], [-2.122, 7.022, 9.933], [-8.009, 5.698, 10.098], [-2.013, 1.4, 10.029], [-9.988, 7.19, 10.093], [-5.958, 7.094, 10.1], [-7.816, 9.862, 11.762], [-4.071, 4.009, 11.879], [-2.26, 8.44, 11.884], [2.024, 3.206, 11.954], [-0.135, 4.357, 12.015], [-1.939, 2.712, 12.084], [-7.996, 4.475, 12.218], [-5.74, 5.992, 12.754], [-7.136, 10.683, 13.851], [-2.447, 6.981, 13.961], [0.009, 4.744, 14.486], [-10.008, 8.641, 14.459], [-2.135, 1.988, 14.447], [-6.342, 7.814, 14.655], [-5.356, 3.468, 14.717], [-0.437, 6.909, 15.719], [0.006, 2.502, 15.857], [-5.776, 5.642, 15.808], [-6.668, 9.795, 16.036], [-8.78, 6.535, 15.948], [2.505, 5.41, 16.218], [-2.763, 4.532, 15.903], [-3.851, 8.304, 16.224], [-5.104, 3.414, 17.286], [-0.249, 4.732, 17.278], [-11.1, 6.238, 17.584], [-6.401, 7.584, 17.579], [-1.943, 6.597, 17.98], [1.523, 3.077, 18.062], [-6.932, 5.035, 18.121], [-0.958, 2.253, 18.217], [-7.977, 9.502, 18.306], [0.575, 7.168, 18.062], [-4.473, 5.91, 18.094], [-5.441, 10.009, 18.303], [-8.719, 6.911, 18.72], [-2.733, 4.052, 18.69], [2.228, 5.509, 19.115], [-3.655, 8.281, 19.095], [-11.186, 6.198, 20.445], [-0.317, 4.688, 20.327], [-5.127, 3.432, 20.328], [-6.265, 7.582, 20.435], [-9.318, 8.865, 20.384], [-2.354, 2.09, 20.423], [-3.174, 6.023, 20.34], [-8.088, 4.944, 20.394], [2.249, 5.468, 21.691], [-2.706, 4.082, 22.154], [-3.676, 8.32, 21.659], [-8.758, 6.888, 22.084], [-5.452, 9.978, 22.551], [1.515, 3.106, 22.692], [0.552, 7.133, 22.677], [-4.496, 5.957, 22.609], [-7.99, 9.454, 22.55], [-0.955, 2.168, 22.657], [-1.987, 6.656, 22.63], [-6.957, 5.034, 22.69], [-11.057, 6.229, 23.362], [-0.424, 4.72, 23.322], [-5.013, 3.411, 23.303], [-6.396, 7.549, 23.378], [-8.715, 6.823, 25.004], [2.296, 5.41, 24.647], [-2.732, 4.127, 25.135], [-3.706, 8.332, 24.646], [-6.703, 9.741, 24.789], [0.207, 2.672, 24.885], [-0.756, 6.895, 24.906], [-5.646, 5.428, 24.88]]}}], "notes_on_the_results": {"notes": ["in its cell the two crystals have mixed, so the interface isn't abrupt: the barrier there is that of the mixed layer found, and not of the contact's own crystal and face, and the interface energy includes the heat of that reaction, as far as this thin cell and short search let it go", "the search could add or remove atoms at the chemical potentials given, as if from a reservoir, and the interface energy includes what that gained; had the two crystals been their only source, with pure elements left over, the same cells would give 0.46 J/m², or less if those elements reacted in turn", "the calculated gap is 0.2 to 0.4 eV narrower than the measured one"]}, "run_times": ["structure search with the learned potential PET-MAD, 2 runs (178 to 199 atoms): 603 to 902 s each on 16 vCPUs (AMD EPYC, Intel Xeon).", "r²SCAN relaxation in our DFT code (199 atoms): 434 s on 60 vCPUs (AMD EPYC).", "r²SCAN single point in our DFT code (199 atoms): 547 s on 60 vCPUs (AMD EPYC)."]}